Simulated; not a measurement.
{"formula": "Ga2AsP", "space_group": "P-4m2", "property": "relaxed structure and formation energy", "method": {"name": "r²SCAN", "program": "dft", "known_error": "On compounds other than oxides and halides in our tests, it missed measured formation enthalpies by 0.06 eV per atom and volumes by 1.6% on average. Its competing phases and elements may have used one too. Put on one zero, their energies agreed within 0.13 meV per atom in nine of ten, but about one magnetic run in fifty ended in another state."}, "notes": ["A learned potential took the relaxation's first steps, and DFT finished it. No distortion of lower symmetry was looked for, except any that an order of spins or orbitals brings, so the crystal may be unstable against one.", "The hull is built from a list of measured and predicted phases of these elements, in the same method. Most of those were relaxed by a learned potential and then loosely by DFT, which in a few left the potential's cell as it was.", "The gap in r²SCAN is typically 20 to 30% too narrow, by our tests."], "values": {"formation_energy_eV_per_atom": -0.482, "energy_above_hull_meV_per_atom": 8, "cohesive_energy_eV_per_atom": 3.47, "band_gap_eV": 1.55, "gap_is_direct": false, "least_direct_gap_eV": 1.57, "density_g_per_cm3": 4.75, "volume_Å3_per_atom": 21.45, "magnetic_order": "none", "dimensions_of_bonding": 3, "is_polar": false, "nearest_neighbours_Å": {"Ga–P": 2.38, "Ga–As": 2.43}, "neighbours": {"Ga": "2 P at 2.38 Å and 2 As at 2.43 Å [GaP₂As₂ tetrahedron]", "As": "4 Ga at 2.43 Å", "P": "4 Ga at 2.38 Å"}, "shortest_distances_of_other_pairs_Å": {"Ga–Ga": 3.86}, "lowest_mixture_of_other_formulas": [{"formula": "GaAs", "space_group": "F-43m", "share_of_atoms": 0.5, "formation_energy_eV_per_atom": -0.454, "structure_is_from": "the Materials Project"}, {"formula": "GaP", "space_group": "F-43m", "share_of_atoms": 0.5, "formation_energy_eV_per_atom": -0.526, "structure_is_from": "the Materials Project"}], "energy_above_that_mixture_meV_per_atom": 8}, "measured": ["Measured on Ga2AsP (alloy, F-43m): band gap 2.0 eV (300 K).", "Measured on GaP0.5As0.5 (alloy, F-43m): band gap 2.05 eV.", "Measured on GaP0.5As0.5 (alloy, F-43m): smallest direct gap 2.04 eV (polycrystal, 1e+17 carriers per cm³, 300 K, electroreflectance)."], "structure": {"cell": {"a": 3.929, "c": 5.559}, "sites": [["Ga", "2g", 0, 0.5, 0.2585], ["As", "1a", 0, 0, 0], ["P", "1c", 0.5, 0.5, 0.5]], "relaxed_in": "r²SCAN", "before_relaxation": {"source": "an ordered model of a disordered alloy, made by putting other elements into a structure from the Materials Project or the Crystallography Open Database and relaxing it with the learned potential PET-OMat", "space_group": "P-4m2", "cell": {"a": 3.98, "c": 5.632}, "sites": [["Ga", "2g", 0, 0.5, 0.2594], ["As", "1a", 0, 0, 0], ["P", "1c", 0.5, 0.5, 0.5]]}}, "notes_on_the_results": {"notes": ["Through its 2 As and 2 P, Ga shares corners with 12 Ga (Ga–P/As–Ga 108 to 111°).", "The formation energy is relative to α-Ga, black As (not its usual form) and black P (measured enthalpies usually start from red P or else from white P, which lies higher).", "Another structure of this formula, one from Alexandria in space group I-42d, lies 4 meV per atom below the crystal, which counts as a tie, and has nearly the same volume.", "No moments survive from a start with parallel spins.", "The band gap is indirect, from Γ to M. The least direct gap lies at Γ."]}, "run_times": {"relaxation_and_ground_state": ["The learned potential PET-MAD, first guess at the structure, which DFT may not use (4 atoms): 12 s on 4 vCPUs (AMD EPYC).", "r²SCAN single point, 2 runs (4 atoms): 8 s (96 k-points, spin-polarised) and 12 s (490 k-points) on 4 vCPUs.", "r²SCAN relaxation (4 atoms, 96 k-points, 5 steps): 8 s on 4 vCPUs (AMD EPYC).", "r²SCAN single point with band energies, 2 runs (4 atoms, 96 k-points): 6 s (bands at 15 k-points) and 10 s (bands at 72 k-points) on 4 vCPUs.", "Together these used 3.7 vCPU-minutes."]}}